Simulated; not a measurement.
{"formula": "NaSn5", "space_group": "P-42_1m", "property": "Bader charges", "method": {"name": "r²SCAN, with Bader's analysis of the density", "program": "our DFT code", "known_error": "In our tests on over 100 crystals, our DFT code's and VASP's mean charges of an element differed by 0.01 e in the median, and by about 0.3 e at most, in perchlorates, where our DFT code's match a calculation with all the electrons."}, "notes": ["Sites are numbered by element in the order of the structure's list, and are given only where an element's atoms differ by 0.05 e or more.", "A Bader charge is not an oxidation state: in a salt it's usually smaller, and in an alloy it also counts how the atoms share the space.", "Our own script averages the atoms' charges, and gives any maximum of the density on a bond between two like atoms of a non-metal or metalloid to those atoms.", "Electrons between the atoms, as in an electride, count as an atom's unless the density has a maximum there.", "The values leave out spin–orbit coupling.", "The remaining notes are on the crystal's structure and ground state.", "r²SCAN puts grey tin, the reference for Sn, about 0.1 eV per atom too far below white tin, the metal (against the real difference in Mehl et al., arXiv:2010.07168). So a metal's formation energy can be about 0.1 eV too high for each Sn atom, as our fit to measured intermetallics also finds, with a wide scatter. That changes its energy above the hull only where elemental Sn is a competing phase."], "structure": {"cell": {"a": 6.341, "c": 8.968}, "sites": [["Na", "2c", 0, 0.5, 0.2152], ["Sn", "2a", 0, 0, 0], ["Sn", "4e", 0.1574, 0.6574, 0.8207], ["Sn", "4e", 0.243, 0.743, 0.5077]], "relaxed_in": "r²SCAN", "starting_structure": "a calculated one from the Materials Project"}, "values": {"mean_charges_e": {"Na": 0.83, "Sn": -0.17}, "charges_of_unlike_sites_e": {"Sn1": -0.22, "Sn2": -0.18, "Sn3": -0.12}, "mean_basin_volumes_Å3": {"Na": 10.6, "Sn": 33.9}}, "ground_state": {"method": "r²SCAN", "program": "our DFT code", "energy_above_hull_meV_per_atom": 26, "magnetic_order": "none"}, "run_times": {"this_property": ["Our DFT code, r²SCAN single point with Bader charges (12 atoms, 256 k-points): 53 s on 4 vCPUs (AMD EPYC)."]}}